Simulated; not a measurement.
{"formula": "C8H16N2O4", "space_group": "P2_1", "property": "relaxed structure and formation energy", "method": {"name": "r²SCAN+rVV10", "program": "dft", "known_error": "On molecular and organic crystals with hydrogen in our tests, none with a Hubbard U, it put 14 formation energies 0.1 eV per atom below their measured enthalpies, and made volumes 5% too small, on average. Its competing phases and elements may have used any of our builds. Put on one zero, their energies agreed within 0.13 meV per atom in nine of ten, but about one magnetic run in fifty ended in another state."}, "notes": ["The hull is built from a list of measured and predicted phases of these elements, in the same method. Most of those were relaxed by a learned potential and then loosely by DFT, which in a few left the potential's cell as it was.", "The formation energy leaves out zero-point energy, which matters with so much hydrogen, and in our tests those of compounds rich in N–H bonds lay 0.06 to 0.19 eV per atom below their measured enthalpies.", "The cohesive energy is relative to free atoms, and not to free molecules.", "An organic compound can lie far above the hull and still keep, since its bonds change only over high barriers.", "The groups are judged by their atoms' distances, and leave out bonds to metals.", "A label such as C1 counts that element's sites, in the structure's order.", "The formation energy is relative to graphite, H₂ molecules, O₂ molecules and N₂ molecules.", "Our list of phases has no other structure of this formula, so none was compared.", "In a crystal of molecules, the gap in r²SCAN+rVV10 was typically 35 to 45% narrower than by G₀W₀ in our tests."], "structure": {"cell": {"a": 5.389, "b": 6.179, "c": 15.234, "beta": 99.01}, "sites": [["C", "2a", 0.0348, 0, 0.2056], ["C", "2a", 0.0672, 0.6343, 0.4327], ["C", "2a", 0.171, 0.5282, 0.3556], ["C", "2a", 0.2093, 0.5593, 0.8538], ["C", "2a", 0.222, 0.4274, 0.9398], ["C", "2a", 0.2426, 0.7056, 0.2928], ["C", "2a", 0.3591, 0.6108, 0.2152], ["C", "2a", 0.3908, 0.3806, 0.3908], ["H", "2a", 0.022, 0.4299, 0.3174], ["H", "2a", 0.0133, 0.5117, 0.4776], ["H", "2a", 0.0433, 0.446, 0.9651], ["H", "2a", 0.0244, 0.8466, 0.8751], ["H", "2a", 0.0968, 0.2347, 0.59], ["H", "2a", 0.148, 0.25, 0.7466], ["H", "2a", 0.2116, 0.7362, 0.4707], ["H", "2a", 0.2448, 0.2567, 0.9242], ["H", "2a", 0.2876, 0.8905, 0.8316], ["H", "2a", 0.3151, 0.8195, 0.9374], ["H", "2a", 0.3312, 0.2646, 0.4375], ["H", "2a", 0.3838, 0.812, 0.3302], ["H", "2a", 0.3762, 0.528, 0.8234], ["H", "2a", 0.3553, 0.5341, 0.0587], ["H", "2a", 0.4593, 0.2905, 0.338], ["H", "2a", 0.4533, 0.975, 0.5737], ["O", "2a", 0.2182, 0.5807, 0.1423], ["O", "2a", 0.2306, 0.0965, 0.1983], ["O", "2a", 0.4239, 0.502, 0.0026], ["O", "2a", 0.4093, 0.0683, 0.7693], ["N", "2a", 0.0199, 0.8301, 0.259], ["N", "2a", 0.2061, 0.7919, 0.8762]], "relaxed_in": "r²SCAN+rVV10", "before_relaxation": {"source": "a measured one from the Crystallography Open Database", "space_group": "P2_1", "cell": {"a": 5.383, "b": 6.315, "c": 15.588, "beta": 98.62}, "sites": [["C", "2a", 0.0241, 0, 0.2031], ["C", "2a", 0.0686, 0.6642, 0.4299], ["C", "2a", 0.1625, 0.5492, 0.3543], ["C", "2a", 0.2172, 0.5604, 0.8564], ["C", "2a", 0.2192, 0.438, 0.9415], ["C", "2a", 0.2324, 0.7133, 0.2885], ["C", "2a", 0.3456, 0.6116, 0.2132], ["C", "2a", 0.3811, 0.4028, 0.3885], ["H", "2a", 0.024, 0.4617, 0.3248], ["H", "2a", 0.025, 0.5587, 0.4725], ["H", "2a", 0.059, 0.4577, 0.963], ["H", "2a", 0.062, 0.8457, 0.874], ["H", "2a", 0.083, 0.2487, 0.5924], ["H", "2a", 0.136, 0.2627, 0.7476], ["H", "2a", 0.203, 0.7597, 0.4587], ["H", "2a", 0.241, 0.2867, 0.9314], ["H", "2a", 0.284, 0.8617, 0.8371], ["H", "2a", 0.306, 0.8147, 0.9285], ["H", "2a", 0.329, 0.3067, 0.432], ["H", "2a", 0.353, 0.8097, 0.3185], ["H", "2a", 0.366, 0.5297, 0.8301], ["H", "2a", 0.377, 0.5347, 0.0433], ["H", "2a", 0.43, 0.3197, 0.3403], ["H", "2a", 0.475, 0.9877, 0.5847], ["O", "2a", 0.2039, 0.5763, 0.1432], ["O", "2a", 0.2198, 0.0978, 0.1976], ["O", "2a", 0.4186, 0.5122, 0.004], ["O", "2a", 0.4221, 0.0709, 0.7725], ["N", "2a", 0.0074, 0.8331, 0.2538], ["N", "2a", 0.2156, 0.7904, 0.8754]]}}, "values": {"formation_energy_eV_per_atom": -0.436, "energy_above_hull_meV_per_atom": 114, "cohesive_energy_eV_per_atom": 4.44, "band_gap_eV": 5.02, "gap_is_direct": false, "least_direct_gap_eV": 5.16, "density_g_per_cm3": 1.35, "volume_Å3_per_atom": 8.35, "magnetic_order": "none", "covalent_groups_of_non_metals_per_formula_unit": {"C8H16N2O4": 1}, "dimensions_of_bonding": 0, "is_polar": true, "nearest_neighbours_Å": {"H–O": 1.0, "H–N": 1.02, "C–H": 1.09, "C–O": 1.23}, "neighbours": {"C1": "1 O at 1.23 Å, 1 N at 1.34 Å (O–C–N 125°) and 1 C at 1.52 Å", "C2 and C8": "3 H at 1.09 Å and 1 C at 1.52 to 1.53 Å", "C3": "1 H at 1.10 Å and 3 C (1 at 1.52, 1 at 1.53 and 1 at 1.54 Å)", "C4 and C6": "1 H at 1.09 to 1.10 Å, 1 N at 1.45 to 1.48 Å and 2 C at 1.52 to 1.54 Å", "C5": "2 H at 1.09 and 1.10 Å (108° apart), 1 O at 1.41 Å and 1 C at 1.53 Å (O–C–C 109°)", "C7": "2 O at 1.26 Å (125° apart) and 1 C at 1.54 Å", "H1, H2, H3, H5, H7, H8, H11, H12, H13, H15 and H16": "1 C at 1.09 to 1.10 Å", "H4, H6 and H10": "1 N at 1.02 to 1.04 Å, facing 1 O at 1.79 to 1.94 Å (N–H···O 143 to 168°)", "H9": "1 N at 1.06 Å, facing 1 O at 1.65 Å (N–H···O 173°)", "H14": "1 O at 1.00 Å, facing 1 O at 1.60 Å (O–H···O 174°)", "O1, O2 and O4": "1 C at 1.23 to 1.26 Å", "O3": "1 H at 1.00 Å and 1 C at 1.41 Å", "N1": "1 H at 1.02 Å and 2 C at 1.34 and 1.45 Å (C–N–C 120°)", "N2": "3 H (1 at 1.03, 1 at 1.04 and 1 at 1.06 Å) and 1 C at 1.48 Å"}, "lowest_mixture_of_other_formulas": [{"formula": "NH3·H2O", "space_group": "Pbca", "share_of_atoms": 0.467, "formation_energy_eV_per_atom": -0.675}, {"formula": "C", "share_of_atoms": 0.25}, {"formula": "H2O", "space_group": "R-3", "share_of_atoms": 0.2, "formation_energy_eV_per_atom": -1.067, "structure_is_from": "the Materials Project"}, {"formula": "CH4", "space_group": "I-43m", "share_of_atoms": 0.083, "formation_energy_eV_per_atom": -0.258, "structure_is_from": "the Materials Project"}], "energy_above_that_mixture_meV_per_atom": 114}, "measured": ["Measured at 105 K: a = 5.383 Å, b = 6.315 Å, c = 15.588 Å and β = 98.62° (Moen et al., Acta Crystallographica C, 2004; COD 2014266). The relaxed volume is 4.4% smaller. In the measured cell, the relaxed fractional coordinates put every atom but H within 0.15 Å of its measured place, and every H within 0.29 Å. A measured place of H is often rough, above all where it was found with X-rays, which hardly see H and put it too near the atom that it is bonded to."], "notes_on_the_results": {"notes": ["DFT reaches this structure both by itself and after a learned potential has taken the relaxation's first steps. No distortion of lower symmetry was looked for, except any that an order of spins or orbitals brings, so the crystal may be unstable against one.", "The strongest bonds, judged by their lengths, form separate C₈H₁₆O₄N₂ groups, and the shortest contact between those is H–O at 1.60 Å. Between atoms other than H it is O–O at 2.59 Å.", "No moments survive from a start with parallel spins.", "The band gap is indirect, from the zone-boundary point k = (0, 0.5, 0.5) to the zone-boundary point k = (0.5, 0, 0). The least direct gap lies at the zone-boundary point k = (0.5, 0, 0). Here k is in the reciprocal axes of the conventional cell."]}, "run_times": {"relaxation_and_ground_state": ["The learned potential PET-MAD, first guess at the structure, which DFT may not use (60 atoms): 29 s on 4 vCPUs (Intel Xeon).", "r²SCAN+rVV10 single point, 2 runs (60 atoms, 24 k-points, spin-polarised): 17 to 18 s each on 16 vCPUs (AMD EPYC).", "r²SCAN+rVV10 relaxation, 3 runs (60 atoms): from 20 s (12 k-points, 10 steps) to 39 s (24 k-points, 13 steps) on 16 vCPUs (AMD EPYC), summing to 85 s.", "r²SCAN+rVV10 single point with band energies, 2 runs (60 atoms, 24 k-points): 17 s (bands at 25 k-points) and 28 s (bands at 61 k-points) on 16 vCPUs (AMD EPYC).", "Together these used 46 vCPU-minutes."]}}